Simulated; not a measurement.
{"material": "Hf0.5Zr0.5O2 with N on 3.12% of the anion sites and compensating vacancies on 1.56% of the O sites, as a (001) film at +2% biaxial strain", "wanted": "its permittivity, stiffness and piezoelectric constants", "series": ["Hf0.5Zr0.5O2 with 2 N on anion sites and 1 anion vacancy, in a cell of 32 formula units, as a (001) film: the strain changes", "Fluorite oxides with 2 N on anion sites and 1 anion vacancy, in a cell of 32 formula units, as a (001) film at +2% strain: the host changes"], "method": "Plane-wave PAW DFT in our DFT code, at 0 K, in a neutral periodic cell of 32 formula units, Hf16Zr16O61N2, with a smooth cutoff centred at 570 eV (510 in HSE06). Structures were searched with the learned potential PET-MAD, and relaxed on the forces of r²SCAN+rVV10. The cations are in one fixed quasi-random arrangement. Vacancies and guest anions are on the lowest sites that a search of each stress-free phase found. The search for the tetragonal phase leans against forms in which Hf and Zr lose their eighth bond, so such a form can lie lower. The film is a bulk cell with no surfaces, whose plane is held at this strain from the same composition's stress-free polar phase (positive is tensile). It can stretch and shear out of that plane. The other phases are clamped to that plane, each in the lowest of the orientations that fit it best. One that wasn't found may last in an orientation that fits less well. Values in r²SCAN, PBEsol and LDA are each relaxed again in that functional, on its own lattice. Gaps are between the last filled and the first empty level on four k-points that include Γ, after a search for lower electronic states, and HSE06's are on the r²SCAN+rVV10 structures. Optical permittivities and Born charges are by perturbation theory, on k-points that our DFT code refines. The ions' harmonic response, the stiffness and the Berry phases are by finite differences on the k-point (¼, ¼, ¼).", "definitions": "Permittivities are relative and at fixed strain, stiffnesses are at fixed field, and piezoelectric constants are the proper ones. All are those of one domain, with no part from moving walls, hopping defects or a change of phase. Axes 1, 2 and 3 are x, y and z, which lie along or near each cell's a, b and c. In the polar phase a is the long axis, and c points along the polarisation as counted from the fluorite structure. The tetragonal phase has a cell like the fluorite's, and its fourfold axis is that of its largest shift, which is usually a. d33f is along the normal of the film, with the plane across it clamped. A mean is a third of the trace. Stiffnesses are the slopes of the stress in the strained state, and C13 is that of σ3. The effective polar frequency is that at which one vibration with all the Born charges' strength would give the ions' part of the permittivity. The shifts are means along axis 3, for a field or a strain along it, and linearity is tested only there. Coordinations are Hoppe's effective ones.", "known_errors": ["Mean errors of r²SCAN+rVV10 against measurements at room temperature, with marks that were set beforehand: monoclinic and polar fluorites' static permittivity, 17% on 4 values (mark 25%); bulk yttria-stabilised zirconia's static permittivity, 21% on 4 values (mark 20%) and 44% on 1 change with doping, which misses; doped tetragonal and cubic films' static permittivity, 41% on 6 values (mark 25%), which misses; yttria-stabilised zirconia's optical permittivity, 9% on 1 value (mark 10%).", "For HfO2 and its alloys alone, the sizes were off by these amounts: static permittivity −31 to +145% (8 values).", "For ZrO2 and its alloys alone, the sizes were off by these amounts: static permittivity −11 to +27% (6 values); optical permittivity +9% (1 value).", "Laboratories differ by up to about half on these permittivities. Stiffnesses, piezoelectric constants, strained films and uncompensated vacancies weren't checked against measurements.", "Against denser k-meshes, in one or two doped cells, the semilocal permittivities, stiffnesses and e33 moved by 0.2% at most, and the shears' e by under 2%, but the one k-point splits tetragonal HfO2's two equal principal values by up to 6%.", "In 16 polar cells VASP, along our DFT code's patterns of shifts, differed on average by 2.9% in the ions' part of ε33, 3.7% in e33 and 0.6% in C33.", "In 3 doped hafnias, the standard deviation between two or three quasi-random arrangements was 0 to 2% in the monoclinic phase's mean static permittivity, 1 to 5% in the polar one's, 18 to 39% in the tetragonal one's and 7 to 43% in e33.", "In 5 doped zirconias, the standard deviation between two or three quasi-random arrangements was 0 to 1% in the monoclinic phase's mean static permittivity, 1 to 10% in the polar one's, 2 to 7% in the tetragonal one's and 3 to 32% in e33."], "phases": {"polar orthorhombic (Pca2₁)": {"mean_static_permittivity": {"r²SCAN+rVV10": 24.9, "r²SCAN": 26.0, "PBEsol": 26.4, "LDA": 24.6}, "static_permittivity_normal_to_the_film": {"r²SCAN+rVV10": 25.8, "r²SCAN": 26.9, "PBEsol": 26.8, "LDA": 24.8}, "static_permittivity_11_22_33": {"r²SCAN+rVV10": [21.5, 27.5, 25.8], "r²SCAN": [21.9, 29.0, 26.9], "PBEsol": [23.0, 29.6, 26.8], "LDA": [21.8, 27.2, 24.8]}, "mean_optical_permittivity": {"r²SCAN+rVV10": 4.96, "r²SCAN": 4.93, "PBEsol": 5.41, "LDA": 5.42}, "e33_C_per_m2": {"r²SCAN+rVV10": -1.77, "r²SCAN": -1.72, "PBEsol": -1.72, "LDA": -1.79}, "e31_C_per_m2": {"r²SCAN+rVV10": -2.55, "r²SCAN": -3.03, "PBEsol": -2.46, "LDA": -1.91}, "e32_C_per_m2": {"r²SCAN+rVV10": -1.73, "r²SCAN": -1.84, "PBEsol": -1.68, "LDA": -1.52}, "e15_C_per_m2": {"r²SCAN+rVV10": -0.47, "r²SCAN": -0.57, "PBEsol": -0.48, "LDA": -0.36}, "e24_C_per_m2": {"r²SCAN+rVV10": 0.5, "r²SCAN": 0.46, "PBEsol": 0.53, "LDA": 0.57}, "d33f_pm_per_V": {"r²SCAN+rVV10": -4.82, "r²SCAN": -4.69, "PBEsol": -4.88, "LDA": -4.92}, "C11_C22_C33_GPa": {"r²SCAN+rVV10": [283, 371, 367], "r²SCAN": [242, 365, 367], "PBEsol": [277, 356, 352], "LDA": [330, 378, 364]}, "C23_C13_C12_GPa": {"r²SCAN+rVV10": [114, 82, 89], "r²SCAN": [112, 69, 71], "PBEsol": [112, 84, 89], "LDA": [122, 104, 114]}, "C44_C55_C66_GPa": {"r²SCAN+rVV10": [83, 73, 102], "r²SCAN": [81, 64, 95], "PBEsol": [78, 69, 97], "LDA": [83, 80, 108]}, "gap_eV": {"r²SCAN+rVV10": 3.46, "r²SCAN": 3.53, "PBEsol": 3.11, "LDA": 3.06, "HSE06": 4.43}, "lattice_constants_A": {"r²SCAN+rVV10": [5.352, 5.142, 5.023], "r²SCAN": [5.368, 5.154, 5.039], "PBEsol": [5.343, 5.137, 5.013], "LDA": [5.298, 5.099, 4.968]}, "what_explains_them_in_r²SCAN+rVV10": {"angles_deg": [90.0, 89.8, 90.0], "volume_per_cation_site_A3": 34.56, "density_g_per_cm3": 7.987, "by_element": {"Hf": {"coordination": 6.6, "bond_A": 2.146, "bader_charge_e": 2.72, "mean_born_charge_e": 5.21, "shift_against_O_pm_per_MV_per_cm": 0.86, "shift_against_O_pm_per_percent_of_strain": -1.23}, "Zr": {"coordination": 6.5, "bond_A": 2.156, "bader_charge_e": 2.67, "mean_born_charge_e": 5.26, "shift_against_O_pm_per_MV_per_cm": 0.91, "shift_against_O_pm_per_percent_of_strain": -1.29}, "O": {"coordination": 3.4, "bond_A": 2.151, "bader_charge_e": -1.36, "mean_born_charge_e": -2.64}, "N": {"coordination": 3.8, "bond_A": 2.143, "bader_charge_e": -1.7, "mean_born_charge_e": -3.09, "shift_against_O_pm_per_MV_per_cm": 0.36, "shift_against_O_pm_per_percent_of_strain": -0.9}}, "mean_stress_in_the_plane_GPa": 8.4, "anions'_mean_polar_shift_A": 0.255, "vacancies'_and_guest_anions'_sites": [{"what": "N", "bonded_sites": ["Hf", "Zr", "Zr", "Zr"], "nearest_vacancy_A": 4.3}, {"what": "N", "bonded_sites": ["Hf", "Hf", "Hf", "Zr"], "nearest_vacancy_A": 2.6}, {"what": "anion vacancy", "bonded_sites": ["Hf", "Zr", "Zr"]}], "effective_polar_frequency_per_cm": 289, "ions'_part_of_the_permittivity_33": {"linear": 20.9, "between fields of ±1 MV/cm": 20.9}, "with_the_ions_clamped": {"e33_C_per_m2": 0.56, "C33_GPa": 421}, "ions'_part_of_e33_C_per_m2": {"linear": -2.33, "between strains of ±0.5%": -2.34}}}, "tetragonal (P4₂/nmc)": {"not_found": "It distorted past our own limits for counting it as that phase. It ended 0.50 Å rms from the pure tetragonal phase, with 0 atoms over 0.7 Å from its sites, and 18% of the way to the antipolar phase."}, "monoclinic (P2₁/c)": {"orientation": "It has its long axis (when stress-free) in the film's plane and its twofold axis in the film's plane.", "mean_static_permittivity": {"r²SCAN+rVV10": 18.4, "r²SCAN": 18.8, "PBEsol": 19.3, "LDA": 18.3}, "static_permittivity_normal_to_the_film": {"r²SCAN+rVV10": 20.3, "r²SCAN": 20.8, "PBEsol": 21.5, "LDA": 20.4}, "static_permittivity's_principal_values": {"r²SCAN+rVV10": [15.8, 18.9, 20.4], "r²SCAN": [16.3, 19.4, 20.9], "PBEsol": [16.7, 19.8, 21.5], "LDA": [15.8, 18.8, 20.4]}, "mean_optical_permittivity": {"r²SCAN+rVV10": 4.79, "r²SCAN": 4.76, "PBEsol": 5.2, "LDA": 5.2}, "gap_eV": {"r²SCAN+rVV10": 3.91, "r²SCAN": 3.95, "PBEsol": 3.5, "LDA": 3.48, "HSE06": 4.92}, "lattice_constants_A": {"r²SCAN+rVV10": [5.352, 5.142, 5.141], "r²SCAN": [5.368, 5.154, 5.154], "PBEsol": [5.343, 5.137, 5.137], "LDA": [5.298, 5.099, 5.097]}, "what_explains_them_in_r²SCAN+rVV10": {"angles_deg": [89.8, 99.7, 90.0], "volume_per_cation_site_A3": 34.87, "density_g_per_cm3": 7.916, "by_element": {"Hf": {"coordination": 6.6, "bond_A": 2.124, "bader_charge_e": 2.7, "mean_born_charge_e": 5.13, "shift_against_O_pm_per_MV_per_cm": 0.57}, "Zr": {"coordination": 6.6, "bond_A": 2.141, "bader_charge_e": 2.67, "mean_born_charge_e": 5.23, "shift_against_O_pm_per_MV_per_cm": 0.61}, "O": {"coordination": 3.4, "bond_A": 2.134, "bader_charge_e": -1.35, "mean_born_charge_e": -2.62}, "N": {"coordination": 3.8, "bond_A": 2.134, "bader_charge_e": -1.74, "mean_born_charge_e": -3.14, "shift_against_O_pm_per_MV_per_cm": 0.11}}, "mean_stress_in_the_plane_GPa": -0.2, "vacancies'_and_guest_anions'_sites": [{"what": "N", "bonded_sites": ["Hf", "Hf", "Hf", "Zr"], "nearest_vacancy_A": 2.5}, {"what": "anion vacancy", "bonded_sites": ["Hf", "Hf", "Zr"]}, {"what": "N", "bonded_sites": ["Hf", "Hf", "Zr", "Zr"], "nearest_vacancy_A": 4.1}], "effective_polar_frequency_per_cm": 350, "ions'_part_of_the_permittivity_33": {"linear": 15.5, "between fields of ±1 MV/cm": 15.5}}}}, "changes": {"from": "Hf0.5Zr0.5O2 with N on 3.12% of the anion sites and compensating vacancies on 1.56% of the O sites, as a (001) film at 0% biaxial strain", "the polar phase's static permittivity normal to the film": {"r²SCAN+rVV10": 1.8, "r²SCAN": 2.2, "PBEsol": 1.9, "LDA": 1.3, "methods_agree_on_the_sign": "yes"}, "the polar phase's e33, in C/m²": {"r²SCAN+rVV10": -0.61, "r²SCAN": -0.7, "PBEsol": -0.62, "LDA": -0.53, "methods_agree_on_the_sign": "yes"}, "the polar phase's d33 with its plane clamped, in pm/V": {"r²SCAN+rVV10": -1.94, "r²SCAN": -2.15, "PBEsol": -2.03, "LDA": -1.78, "methods_agree_on_the_sign": "yes"}}, "r²SCAN+rVV10_structure_of_the_polar_phase": {"cell_A": [[10.705, 0.0, 0.0], [0.0, 10.285, 0.0], [0.035, -0.006, 10.045]], "fractional_positions": {"Hf": "0.9814 0.9912 0.9991; 0.9842 0.9919 0.5009; 0.0121 0.7547 0.2492; 0.9855 0.4914 0.5007; 0.0160 0.2581 0.7502; 0.7358 0.7555 0.4990; 0.7324 0.2566 0.5004; 0.5184 0.7534 0.7551; 0.5123 0.7661 0.2531; 0.4862 0.4940 0.9991; 0.4838 0.4952 0.4998; 0.5144 0.2572 0.7486; 0.2495 0.9830 0.2433; 0.2340 0.7542 0.9978; 0.2403 0.7632 0.4926; 0.2361 0.2576 0.0016", "Zr": "0.0166 0.7551 0.7462; 0.9851 0.4923 0.9996; 0.0166 0.2581 0.2503; 0.7661 0.9933 0.7519; 0.7653 0.9931 0.2531; 0.7324 0.7572 0.0042; 0.7648 0.4908 0.7492; 0.7647 0.4931 0.2521; 0.7341 0.2592 0.9994; 0.4828 0.9912 0.0006; 0.4884 0.9784 0.5162; 0.5281 0.2804 0.2361; 0.2626 0.9921 0.7510; 0.2662 0.4923 0.7484; 0.2663 0.4938 0.2495; 0.2373 0.2565 0.5016", "O": "0.8609 0.8601 0.8769; 0.8889 0.8587 0.6249; 0.8633 0.8569 0.3762; 0.8858 0.8585 0.1268; 0.9337 0.5913 0.8199; 0.8197 0.5911 0.5700; 0.9363 0.5904 0.3240; 0.8196 0.5947 0.0729; 0.8626 0.3587 0.8741; 0.8891 0.3566 0.6251; 0.8634 0.3549 0.3761; 0.8916 0.3584 0.1254; 0.9318 0.0945 0.8246; 0.8178 0.0911 0.5710; 0.9327 0.0927 0.3251; 0.8193 0.0926 0.0751; 0.6111 0.8902 0.8777; 0.6387 0.8857 0.6300; 0.6175 0.8933 0.3810; 0.6333 0.8936 0.1303; 0.6831 0.6565 0.8241; 0.5703 0.6559 0.5750; 0.6824 0.6625 0.3215; 0.5631 0.6632 0.0701; 0.6100 0.3910 0.8712; 0.6385 0.3878 0.6254; 0.6187 0.3984 0.3805; 0.6797 0.1572 0.8209; 0.5666 0.1566 0.5717; 0.6695 0.1550 0.3261; 0.5697 0.1536 0.0757; 0.3599 0.8585 0.8754; 0.3883 0.8501 0.6313; 0.3804 0.8540 0.1212; 0.4329 0.5909 0.8203; 0.3180 0.5933 0.5675; 0.4333 0.5962 0.3233; 0.3166 0.5907 0.0692; 0.3621 0.3562 0.8733; 0.3895 0.3610 0.6240; 0.3686 0.3563 0.3727; 0.3847 0.3615 0.1206; 0.4311 0.0921 0.8249; 0.3243 0.0942 0.5747; 0.3244 0.0976 0.0887; 0.1104 0.8910 0.8726; 0.1407 0.8916 0.6197; 0.1070 0.8899 0.3716; 0.1311 0.8867 0.1201; 0.1832 0.6566 0.8223; 0.0709 0.6567 0.5689; 0.1859 0.6633 0.3171; 0.0679 0.6557 0.0729; 0.1127 0.3884 0.8764; 0.1370 0.3900 0.6260; 0.1148 0.3914 0.3760; 0.1397 0.3883 0.1259; 0.1822 0.1563 0.8267; 0.0699 0.1546 0.5760; 0.1920 0.1540 0.3267; 0.0726 0.1514 0.0765", "N": "0.6363 0.3965 0.1236; 0.3691 0.8871 0.3733"}}, "run_times": ["one phase's search with PET-MAD, and its r²SCAN+rVV10 relaxations in our DFT code, 6 runs (95 atoms): 848 to 4,438 s each on 8 vCPUs (AMD EPYC).", "one phase's r²SCAN+rVV10 relaxations in our DFT code as a clamped film, with starts and steps from PET-MAD, 3 runs (95 atoms): 157 to 403 s each on 8 vCPUs (AMD EPYC, Intel Xeon).", "r²SCAN+rVV10 relaxations and responses to fields and strains, for 2 phases, in our DFT code (95 atoms): 3,919 s on 16 vCPUs (Intel Xeon).", "the phases relaxed again in r²SCAN, in our DFT code, with steps from PET-MAD (95 atoms): 265 s on 8 vCPUs (Intel Xeon).", "r²SCAN relaxations and responses to fields and strains, for 2 phases, in our DFT code (95 atoms): 4,387 s on 16 vCPUs (Intel Xeon).", "the phases relaxed again in PBEsol, in our DFT code, with steps from PET-MAD (95 atoms): 143 s on 8 vCPUs (AMD EPYC).", "PBEsol relaxations and responses to fields and strains, for 2 phases, in our DFT code (95 atoms): 2,725 s on 16 vCPUs (Intel Xeon).", "the phases relaxed again in LDA, in our DFT code, with steps from PET-MAD (95 atoms): 220 s on 8 vCPUs (Intel Xeon).", "LDA relaxations and responses to fields and strains, for 2 phases, in our DFT code (95 atoms): 1,561 s on 16 vCPUs (Intel Xeon).", "HSE06 single points in our DFT code, with a search for lower electronic states (95 atoms): 22 s on one H100."]}